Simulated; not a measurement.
{"formula": "C11H18O3S2", "space_group": "P2_1", "property": "spin–orbit splittings at the band edges", "method": {"name": "r²SCAN with spin–orbit coupling", "program": "dft", "known_error": "In our tests on 11 semiconductors with no atom heavier than tellurium, r²SCAN's split-off energies were typically 5% under the measured ones (in Carrier and Wei, arXiv:cond-mat/0403409), while its gaps are usually too narrow, and its spin splittings have had only one test against measurement (Sakano et al., arXiv:1205.3005)."}, "notes": ["The bands, and so the gap, were made self-consistent with spin–orbit coupling, with no atom moved.", "Coordinates of k are in the reciprocal axes of the conventional cell.", "The remaining notes are on the crystal's structure and ground state.", "In a crystal of molecules, the gap in r²SCAN+rVV10 was typically 35 to 45% narrower than by G₀W₀ in our tests."], "values": {"r²SCAN_gap_without_the_coupling_eV": 4.14, "r²SCAN_gap_with_the_coupling_eV": 4.14, "valence_top_at": "near k = (0.42, 0, −0.08)", "conduction_bottom_at": "zone-boundary point k = (0.5, 0, −0.5)", "valence_spin_splitting_meV": 2, "valence_spin_splitting_coefficient_α_eV_Å": "under 0.05", "conduction_spin_splitting_meV": 0, "conduction_spin_splitting_coefficient_α_eV_Å": "under 0.05"}, "structure": {"cell": {"a": 6.392, "b": 9.475, "c": 9.966, "beta": 99.81}, "sites": [["C", "2a", -0.0063, 0.0143, 0.2505], ["C", "2a", 0.1546, 0.3895, 0.7846], ["C", "2a", 0.1931, 0.3088, 0.6592], ["C", "2a", 0.2078, 0.8768, 0.4743], ["C", "2a", 0.2047, 1, 0.9369], ["C", "2a", 0.2841, 0.4089, 0.3058], ["C", "2a", 0.318, 0.7487, 0.9913], ["C", "2a", 0.3223, 0.8736, 0.8959], ["C", "2a", 0.3933, 0.3247, 0.2081], ["C", "2a", 0.3991, 0.7717, 0.7018], ["C", "2a", 0.4152, 0.8318, 0.561], ["H", "2a", 0.0069, 0.0753, 0.1597], ["H", "2a", 0.0649, 0.5858, 0.6784], ["H", "2a", 0.0405, 0.9719, 0.9414], ["H", "2a", 0.0932, 0.3189, 0.8557], ["H", "2a", 0.1238, 0.9492, 0.5321], ["H", "2a", 0.1542, 0.72, 0.9966], ["H", "2a", 0.1701, 0.3416, 0.3469], ["H", "2a", 0.2078, 0.0851, 0.8638], ["H", "2a", 0.2551, 0.3799, 0.5888], ["H", "2a", 0.2045, 0.5033, 0.2605], ["H", "2a", 0.3076, 0.4298, 0.8372], ["H", "2a", 0.3086, 0.2238, 0.6855], ["H", "2a", 0.2806, 0.0347, 0.0379], ["H", "2a", 0.2938, 0.2396, 0.1576], ["H", "2a", 0.3965, 0.6566, 0.9569], ["H", "2a", 0.3961, 0.7758, 0.0941], ["H", "2a", 0.3838, 0.6568, 0.6995], ["H", "2a", 0.4933, 0.751, 0.5071], ["O", "2a", 0.2345, 0.8365, 0.7591], ["O", "2a", 0.4506, 0.4526, 0.4122], ["O", "2a", 0.4653, 0.4144, 0.1109], ["S", "2a", 0.0427, 0.7218, 0.431], ["S", "2a", 0.2643, 0.9697, 0.3248]], "relaxed_in": "r²SCAN+rVV10", "starting_structure": "a measured one from the Crystallography Open Database"}, "ground_state": {"method": "r²SCAN+rVV10", "program": "dft", "energy_above_hull_meV_per_atom": 157, "magnetic_order": "none"}, "notes_on_the_results": {"notes": ["Without the coupling, neither edge is a threefold level that lies clear of the other bands, so no split-off energy is given.", "Spins at the valence edge: the band's two branches lie 1.9 meV apart. The edge lies 0.106 Å⁻¹ from the zone-boundary point k = (0.5, 0, 0), where time reversal makes them meet, and under 1 meV higher than the band there. Near that point they have no splitting that is linear in k, or one with a coefficient under 0.05 eV Å. The fit gives about 0.011, which is too small to be resolved here.", "Spins at the conduction edge: the band's two branches lie within 1 meV of each other. Near the zone-boundary point k = (0.5, 0, −0.5) they have no splitting that is linear in k, or one with a coefficient under 0.05 eV Å. The fit gives about 0.008, which is too small to be resolved here.", "The remaining notes are on the crystal's structure and ground state.", "Its volume ends 8% smaller than in the measured structure from which it began. The calculation leaves out thermal and zero-point expansion."]}, "run_times": {"this_property": ["r²SCAN single point, 2 runs (68 atoms): 9 s (20 k-points) and 38 s (72 k-points) on 16 vCPUs (Intel Xeon).", "r²SCAN single point with band energies, 2 runs (68 atoms, 20 k-points): 30 s (bands at 22 k-points) and 74 s (bands at 75 k-points) on 16 vCPUs (Intel Xeon).", "r²SCAN+SOC single point with band energies (68 atoms, 20 k-points, with a search for the band edges over many further k-points): 5.0 min on 16 vCPUs (Intel Xeon).", "Together these used 2.0 vCPU-hours."]}}